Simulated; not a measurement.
{"material": "amorphous Hf₀.₇Dy₀.₃O₁.₈₅ on 4H-SiC", "family": "amorphous insulators on GaN and silicon carbide", "design": {"channel": "4H-SiC", "host": "Hf", "guest": "Dy", "share": 0.3, "nitrogen": 0}, "what": "one cell of amorphous Hf₀.₇Dy₀.₃O₁.₈₅", "formula": "Dy10Hf24O63", "method": "Quenched from the melt with the learned potential PET-MAD, which also gave the vibrations, and relaxed with its cell in r²SCAN (our DFT code). The gap with vibrations is from one snapshot, so its difference from the gap at rest is noisy. A gap is at Γ. It passes over one filled level for every 20 anions, and up to as many empty ones that are spread over fewer than ten atoms. The optical permittivity is from r²SCAN in VASP.", "check_against_measurements": {"summary": "Barriers for holes were compared with 18 photoemission values from three groups, mostly of simple oxides on GaN. A change of insulator within one group's values was 0.63 eV off, against 1.03 eV for predicting no change, but among the metal oxides alone it was hardly better than predicting no change. Barriers for electrons failed the same check (1.6 eV off, no better than no change), and oxynitrides, the interface's own dipole and the other properties are unchecked.", "properties": {"barrier for holes": {"bar": "missed, with an error in a change of 0.63 eV, where 0.5 was allowed and predicting no change gives 1.03", "least_change_taken_as_resolved": "0.65 eV"}}, "failed": {"barrier for electrons": "an error in a change of 1.63 eV, against a bar of 0.50 and 1.60 for predicting no change"}}, "known_limit": "Against 12 measured cases on GaN and SiC, ten of this method's conduction edges were within about 0.8 eV, as often high as low. MgO's was about 3 eV too low, and that of an oxide of Al and Ti 1.5 eV too high. So a change in the barrier for electrons between insulators was no better than predicting none. Where our DFT code holds a lanthanide's 4f shell in the core, it uses pslibrary's PAW files with an added f projector. That projector was set by agreement with VASP, so a repeat in VASP isn't wholly independent.", "caveats": ["The learned potential treated Dy as Y. DFT has Dy with its 4f shell in the core, so the edges leave out any 4f levels.", "By our own rule, a cell is partly crystallised if its cations' strongest Bragg peak is over half a perfect crystal's. Glassy ones have 0.15 to 0.4 of it, and some lie between.", "The hybrid's gaps of these glasses can miss those of real films by about 2 eV either way. Silica's is 9.9 eV against a measured 8.9 (Afanas'ev and Stesmans, 2000), and MgO's barriers on GaN are 2.3 eV for holes and 0.1 for electrons, against a measured 1.2 and 2.8 (Supardan and colleagues, 2019)."], "quench_ps": 13.8, "partly_crystallised": false, "density_g_cm3": 8.798, "optical_permittivity_zz": 4.035, "gap_ev": {"r2scan": 4.604, "hse06": 5.696, "dielectric_dependent_pbe0": 6.435, "dielectric_dependent_pbe0_with_vibrations": 6.317}, "cations": {"Dy": {"anions_around": 7.0, "median_bond_angstrom": 2.32}, "Hf": {"anions_around": 6.125, "median_bond_angstrom": 2.092}}, "largest_force_left_ev_angstrom": 0.025, "structure_from_learned_potential": {"lattice_angstrom": [[10.944, 0.0, 0.0], [0.0, 10.944, 0.0], [0.0, 0.0, 10.944]], "sites_fractional": [["Hf", 0.6811, 0.654, 0.8254], ["O", 0.3203, 0.0665, 0.1862], ["Hf", 0.8286, 0.1122, 0.2591], ["O", 0.1537, 0.1329, 0.3407], ["O", 0.2945, 0.4919, 0.1534], ["O", 0.5703, 0.8177, 0.1829], ["Dy", 0.5885, 0.3718, 0.2499], ["Dy", 0.5819, 0.739, 0.3683], ["Hf", 0.3155, 0.2277, 0.3117], ["Hf", 0.5719, 0.019, 0.4978], ["Hf", 0.501, 0.3809, 0.8164], ["Hf", 0.205, 0.3794, 0.6823], ["Hf", 0.0359, 0.2065, 0.9595], ["O", 0.7347, 0.8264, 0.7404], ["O", 0.9689, 0.7952, 0.68], ["O", 0.7077, 0.6333, 0.4799], ["O", 0.5638, 0.5309, 0.9094], ["O", 0.5319, 0.0863, 0.021], ["Dy", 0.9346, 0.4536, 0.826], ["O", 0.1834, 0.266, 0.0997], ["O", 0.8195, 0.364, 0.6877], ["O", 0.3731, 0.0504, 0.8632], ["O", 0.7434, 0.0136, 0.118], ["O", 0.3353, 0.5124, 0.7898], ["Hf", 0.1253, 0.0421, 0.1826], ["O", 0.3826, 0.3428, 0.9537], ["Hf", 0.3192, 0.8818, 0.5271], ["O", 0.9331, 0.4826, 0.4964], ["O", 0.4538, 0.9178, 0.3904], ["Hf", 0.758, 0.4723, 0.5528], ["O", 0.7466, 0.6702, 0.1969], ["O", 0.1629, 0.8891, 0.4245], ["O", 0.212, 0.0032, 0.6313], ["O", 0.6625, 0.0765, 0.3413], ["O", 0.1964, 0.8268, 0.8789], ["Hf", 0.3571, 0.1667, 0.0201], ["O", 0.7372, 0.2438, 0.162], ["O", 0.0804, 0.5161, 0.7118], ["O", 0.9148, 0.2005, 0.4006], ["O", 0.6587, 0.3626, 0.4422], ["Hf", 0.8041, 0.7624, 0.5734], ["O", 0.6226, 0.2567, 0.856], ["O", 0.5194, 0.7198, 0.7499], ["O", 0.446, 0.2492, 0.1805], ["Dy", 0.7765, 0.1799, 0.715], ["O", 0.1482, 0.6438, 0.3669], ["O", 0.112, 0.2753, 0.5582], ["Dy", 0.0888, 0.6545, 0.5734], ["O", 0.423, 0.1517, 0.445], ["O", 0.4077, 0.6826, 0.0271], ["Hf", 0.7066, 0.1592, 0.9956], ["O", 0.5545, 0.4648, 0.6458], ["O", 0.2631, 0.7481, 0.6419], ["O", 0.9739, 0.6923, 0.1517], ["O", 0.4187, 0.6935, 0.4762], ["O", 0.9737, 0.1356, 0.1253], ["O", 0.7993, 0.6016, 0.6915], ["Hf", 0.8961, 0.9247, 0.7854], ["O", 0.5104, 0.5761, 0.2587], ["O", 0.8299, 0.5885, 0.9422], ["O", 0.1482, 0.8577, 0.1534], ["O", 0.1818, 0.0747, 0.9944], ["Hf", 0.121, 0.4288, 0.1453], ["O", 0.9794, 0.4006, 0.0217], ["Hf", 0.3251, 0.538, 0.9773], ["Hf", 0.5743, 0.6443, 0.0974], ["Hf", 0.8496, 0.5311, 0.1202], ["O", 0.9593, 0.9603, 0.2806], ["Dy", 0.5255, 0.0046, 0.2061], ["Hf", 0.0178, 0.3501, 0.4114], ["O", 0.2705, 0.5081, 0.5554], ["Dy", 0.0566, 0.0601, 0.5087], ["O", 0.9623, 0.4421, 0.2492], ["Dy", 0.3225, 0.5474, 0.3522], ["O", 0.0286, 0.0563, 0.8297], ["Dy", 0.5475, 0.9219, 0.8239], ["O", 0.4677, 0.9438, 0.635], ["O", 0.9383, 0.7498, 0.4487], ["Hf", 0.5, 0.3034, 0.5372], ["O", 0.1828, 0.3753, 0.3241], ["O", 0.887, 0.0329, 0.6291], ["O", 0.6531, 0.7725, 0.964], ["O", 0.1457, 0.5784, 0.9952], ["O", 0.9424, 0.8434, 0.9513], ["O", 0.733, 0.0261, 0.8551], ["Hf", 0.0485, 0.7832, 0.3097], ["O", 0.1173, 0.3079, 0.8301], ["O", 0.3829, 0.2985, 0.6832], ["O", 0.8606, 0.229, 0.9034], ["Hf", 0.3992, 0.6231, 0.6494], ["Hf", 0.2068, 0.9917, 0.8173], ["Dy", 0.8005, 0.8296, 0.0941], ["O", 0.6779, 0.4746, 0.1093], ["O", 0.6123, 0.1679, 0.6014], ["O", 0.4194, 0.3734, 0.3865], ["O", 0.6872, 0.8755, 0.4896], ["Hf", 0.0941, 0.7574, 0.0096]]}, "structure_after_r2scan": {"lattice_angstrom": [[10.705, 0.214, 0.005], [0.214, 11.051, -0.112], [0.005, -0.112, 11.04]], "sites_fractional": [["Hf", 0.6724, 0.6548, 0.8264], ["O", 0.324, 0.0712, 0.185], ["Hf", 0.8288, 0.1115, 0.263], ["O", 0.1527, 0.1446, 0.3383], ["O", 0.3004, 0.4894, 0.1507], ["O", 0.5648, 0.8189, 0.1833], ["Dy", 0.5898, 0.3737, 0.2488], ["Dy", 0.5839, 0.7404, 0.3682], ["Hf", 0.3188, 0.231, 0.3094], ["Hf", 0.571, 0.0185, 0.5006], ["Hf", 0.5011, 0.378, 0.813], ["Hf", 0.2036, 0.3768, 0.682], ["Hf", 0.0347, 0.2105, 0.963], ["O", 0.7314, 0.8232, 0.7431], ["O", 0.9682, 0.7833, 0.6803], ["O", 0.7068, 0.6289, 0.4841], ["O", 0.5553, 0.5317, 0.9094], ["O", 0.5332, 0.0778, 0.0184], ["Dy", 0.9335, 0.4581, 0.8263], ["O", 0.1847, 0.2701, 0.0973], ["O", 0.8246, 0.3598, 0.6889], ["O", 0.3718, 0.0574, 0.8574], ["O", 0.7479, 0.0094, 0.1201], ["O", 0.3326, 0.5108, 0.7881], ["Hf", 0.1301, 0.0437, 0.1841], ["O", 0.3823, 0.3407, 0.9489], ["Hf", 0.3203, 0.876, 0.5289], ["O", 0.9364, 0.4804, 0.4962], ["O", 0.4547, 0.9176, 0.3928], ["Hf", 0.7593, 0.4681, 0.5561], ["O", 0.7434, 0.6737, 0.199], ["O", 0.1686, 0.8934, 0.4187], ["O", 0.2056, 0.9991, 0.6323], ["O", 0.6665, 0.0693, 0.3451], ["O", 0.2011, 0.8323, 0.881], ["Hf", 0.3581, 0.1689, 0.0169], ["O", 0.7306, 0.2397, 0.1636], ["O", 0.0778, 0.5147, 0.7112], ["O", 0.9106, 0.2052, 0.4018], ["O", 0.6641, 0.3614, 0.4398], ["Hf", 0.8023, 0.7558, 0.576], ["O", 0.62, 0.2495, 0.8582], ["O", 0.5105, 0.721, 0.7497], ["O", 0.4496, 0.2491, 0.1771], ["Dy", 0.7826, 0.1785, 0.7208], ["O", 0.1497, 0.6481, 0.3643], ["O", 0.1168, 0.2779, 0.5535], ["Dy", 0.0884, 0.6465, 0.5687], ["O", 0.4284, 0.1547, 0.4411], ["O", 0.3939, 0.6834, 0.0359], ["Hf", 0.7079, 0.1538, 0.9981], ["O", 0.5563, 0.4621, 0.6456], ["O", 0.2559, 0.7459, 0.6391], ["O", 0.9752, 0.6989, 0.1512], ["O", 0.4205, 0.6935, 0.4792], ["O", 0.974, 0.1358, 0.1261], ["O", 0.796, 0.5952, 0.697], ["Hf", 0.8983, 0.9192, 0.7839], ["O", 0.5099, 0.5808, 0.2602], ["O", 0.8225, 0.5956, 0.9472], ["O", 0.148, 0.8613, 0.1538], ["O", 0.1841, 0.0769, 0.9957], ["Hf", 0.1239, 0.4331, 0.1445], ["O", 0.9799, 0.4043, 0.0209], ["Hf", 0.3277, 0.5358, 0.9758], ["Hf", 0.5667, 0.6487, 0.1], ["Hf", 0.8485, 0.5331, 0.1213], ["O", 0.9669, 0.9725, 0.2958], ["Dy", 0.5287, 0.0069, 0.2076], ["Hf", 0.0212, 0.3457, 0.4068], ["O", 0.27, 0.5068, 0.5538], ["Dy", 0.0537, 0.0578, 0.5001], ["O", 0.9605, 0.4426, 0.2485], ["Dy", 0.3254, 0.5482, 0.3527], ["O", 0.022, 0.0546, 0.8368], ["Dy", 0.5483, 0.9277, 0.8246], ["O", 0.4679, 0.9455, 0.6352], ["O", 0.9373, 0.7542, 0.4481], ["Hf", 0.5063, 0.3034, 0.5333], ["O", 0.1865, 0.3812, 0.3207], ["O", 0.892, 0.0271, 0.6304], ["O", 0.6394, 0.7763, 0.9627], ["O", 0.1442, 0.5785, 0.991], ["O", 0.944, 0.8387, 0.9479], ["O", 0.7383, 0.0236, 0.8554], ["Hf", 0.0475, 0.788, 0.31], ["O", 0.1145, 0.3022, 0.8254], ["O", 0.3878, 0.2985, 0.6797], ["O", 0.8554, 0.2322, 0.9112], ["Hf", 0.3958, 0.6195, 0.6493], ["Hf", 0.2049, 0.9936, 0.8171], ["Dy", 0.795, 0.8228, 0.0843], ["O", 0.6773, 0.4772, 0.11], ["O", 0.6195, 0.1677, 0.6004], ["O", 0.4233, 0.3731, 0.3841], ["O", 0.6885, 0.872, 0.4923], ["Hf", 0.1012, 0.7599, 0.0095]]}, "run_times": ["r²SCAN and HSE06 on the channel's crystal in our DFT code (8 atoms): 8 s on 16 vCPUs (Intel Xeon).", "melt, quench and vibrations of the glass with PET-MAD, 6 runs (97 atoms): 1,526 to 1,654 s each on 4 vCPUs (AMD EPYC).", "r²SCAN relaxation of the glass in our DFT code, 6 runs (97 atoms): 229 to 455 s each on 16 vCPUs (Intel Xeon).", "levels of the glass in our DFT code, once with HSE06 and twice with dielectric-dependent PBE0, 6 runs (97 atoms): 571 to 974 s each on 16 vCPUs (Intel Xeon).", "melt and quench of the insulator on the channel with PET-MAD, 10 runs (274 atoms): 1,124 to 3,062 s each on 16 vCPUs (AMD EPYC).", "r²SCAN relaxation of the stack in our DFT code, 10 runs (370 atoms): 253 to 727 s each on 16 vCPUs (Intel Xeon)."]}